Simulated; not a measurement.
{"formula": "NaYSn2Br8", "space_group": "P2/m", "property": "band gap", "method": {"name": "HSE06, without phonons or spin–orbit coupling, but for the values that name the coupling", "program": "dft", "known_error": "In our tests on 31 oxides and halides of Zn, Cd, Ga, In, Ge, Sn or Sb, HSE06's gap was nearly always narrower than the measured one, by 0.55 eV on average."}, "notes": ["The change that spin–orbit coupling makes to the gap is from HSE06 made self-consistent with it.", "Coordinates of k are in the reciprocal axes of the conventional cell."], "values": {"band_gap_eV": 3.39, "gap_type": "direct", "valence_top_at": "zone-boundary point k = (0.5, 0.5, 0)", "conduction_bottom_at": "zone-boundary point k = (0.5, 0.5, 0)", "least_direct_gap_eV": 3.39, "band_gap_with_spin_orbit_eV": 3.28, "gap_type_with_spin_orbit": "indirect, but nearly direct", "least_direct_gap_with_spin_orbit_eV": 3.29}, "structure": {"cell": {"a": 6.612, "b": 8.498, "c": 7.056, "beta": 91.14}, "sites": [["Na", "1a", 0, 0, 0], ["Y", "1b", 0, 0.5, 0], ["Sn", "2l", 0.5, 0.2453, 0.5], ["Br", "2m", 0.2561, 0, 0.65], ["Br", "2n", 0.2224, 0.5, 0.6689], ["Br", "4o", 0.2466, 0.2585, 0.1453]], "relaxed_in": "r²SCAN+rVV10", "starting_structure": "a calculated one from the Alexandria database"}, "ground_state": {"method": "r²SCAN+rVV10", "program": "dft", "energy_above_hull_meV_per_atom": 37, "band_gap_eV": 2.87, "band_gap_with_spin_orbit_eV": 2.79, "magnetic_order": "none"}, "notes_on_the_results": {"notes": ["The valence bands are as high at a point near k = (0.5, 0.33, 0), to within 0.01 eV."]}, "run_times": {"this_property": ["HSE06 single point with band energies, 2 runs (12 atoms): 14 s (12 k-points, bands at 3 k-points) and 36 s (36 k-points, bands at 10 k-points) on 16 vCPUs (Intel Xeon).", "HSE06+SOC single point with band energies (12 atoms, 12 k-points, bands at 3 k-points): 1.7 min on 16 vCPUs (Intel Xeon).", "Together these used 41 vCPU-minutes."]}}